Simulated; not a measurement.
{"formula": "SmPdTl", "space_group": "P-62m", "property": "electron–phonon coupling and superconductivity", "method": {"name": "Harmonic phonons and their coupling to the electrons by linear response in r²SCAN, without spin–orbit coupling, and then the isotropic Eliashberg equations, with an assumed μ* of 0.13, the conventional value (arXiv:cond-mat/9604124), which we take at the phonons' root mean square energy", "program": "our DFT code", "known_error": "In our tests on 39 superconductors it gave 0.3 to 5.5 times the measured transition temperature, and typically 1.3 times, on 20 its λ was typically 1.5 times the value inferred from experiment, and a few metals that hardly superconduct, or don't, got transitions of up to 12 K, but no crystal in those tests has 4f moments."}, "notes": ["The mesh of phonons stands for a supercell 12 Å wide. The electrons' smearing of 0.4 eV, with which the phonons were calculated, can hide a weak charge-density wave. For the sums over the Fermi surface, the phonons and their coupling were interpolated onto a much denser mesh.", "The 4f moments of Sm, which would break the pairs and could remove any transition, are left out. Spin–orbit coupling is left out, which may matter with Tl.", "Our own script gets the gap at 0 K, which is Δ and not 2Δ, from the isotropic transition by Mitrović's fit, the coherence length from that gap, and the penetration depth from λ and the plasma energy, as means over directions for a crystal without defects.", "The remaining notes are on the crystal's structure and ground state.", "Sm is calculated as trivalent, with its 4f electrons held in the core, so their moment and levels are left out. Its PAW file is pslibrary's, regenerated with an added f projector that was set by agreement with VASP.", "The ground state's values with spin–orbit coupling are our DFT code's without it, plus the changes that VASP finds in r²SCAN, since our DFT code can't add it with our PAW files that hold 4f electrons in the core."], "caution": "Some of these results are doubtful; see the notes after them.", "values": {"electron_phonon_coupling_lambda": 0.5, "lambda_by_the_element_that_moves": {"Sm": 0.17, "Pd": 0.13, "Tl": 0.19}, "three_lowest_branches_share_of_lambda_percent": 24, "most_strongly_coupled_share_of_the_zone_that_gives_half_of_lambda_percent": 41, "superconducting_temperature_without_4f_moments_K": 0.65, "superconducting_temperature_at_other_mu_star_without_4f_moments_K": {"0.10": 1.1, "0.16": 0.33}, "superconducting_temperature_anisotropic_without_4f_moments_K": 0.68, "superconducting_temperature_by_mcmillans_formula_without_4f_moments_K": 0.75, "superconducting_temperature_by_allen_and_dynes_formula_without_4f_moments_K": 0.76, "superconducting_gap_without_4f_moments_meV": 0.1, "london_penetration_depth_without_4f_moments_nm": 71, "coherence_length_without_4f_moments_nm": 570, "sommerfeld_coefficient_with_phonon_enhancement_mJ_per_K2_per_mol_of_formula_units": 6.6, "states_of_both_spins_at_fermi_level_per_eV_per_atom": 0.62, "plasma_energy_eV": 3.4, "root_mean_square_fermi_speed_1e6_m_per_s": 0.41, "coupling_weighted_logarithmic_mean_phonon_energy_meV": 8.7, "coupling_weighted_root_mean_square_phonon_energy_meV": 10, "lambda_times_mean_square_phonon_energy_meV2": 52, "phonon_energy_below_which_half_of_lambda_lies_meV": 9.1, "highest_phonon_energy_meV": 19}, "structure": {"cell": {"a": 7.872, "c": 3.838}, "sites": [["Sm", "3f", 0.4032, 0, 0], ["Pd", "1a", 0, 0, 0], ["Pd", "2d", "1/3", "2/3", 0.5], ["Tl", "3g", 0.7338, 0, 0.5]], "relaxed_in": "r²SCAN", "starting_structure": "a measured one from the Crystallography Open Database"}, "ground_state": {"method": "r²SCAN", "program": "our DFT code", "energy_above_hull_meV_per_atom": 0, "magnetic_order_without_4f_moments": "none"}, "notes_on_the_results": {"notes": ["The anisotropic transition temperature is from equations that let the gap vary over the Fermi surface, and follow the density of states away from the Fermi level. At a quarter of that temperature, the middle 90% of the states at the Fermi level have gaps of 0.073 to 0.118 meV, a spread of 45% of their mean. With a transition under 1 K, that spread is unsure, and isn't among the values.", "With an eighth of the points on the mesh for the Fermi surface, λ comes out within 1%, and the transition within 0.1 K. The full mesh's density of states is within 3% of the converged one. The phonons' own mesh wasn't refined. At q = (0, 0, 0.5) and q = (0.5, 0, 0.5) in the reciprocal axes of the cell that is given, where a distortion would double the primitive cell, the phonons are merely interpolated, so an instability there could be missed.", "The remaining notes are on the crystal's structure and ground state.", "Learned potentials relaxed some other structures of this formula and put them higher, and DFT didn't calculate them, so one may still be lower."]}, "run_times": {"this_property": ["Our DFT code, r²SCAN single point, 2 runs (9 atoms): 11 s (54 k-points) and 43 s (637 k-points) on 4 vCPUs (Intel Xeon).", "Our DFT code, r²SCAN relaxation (9 atoms, 250 k-points, 2 steps): 32 s on 4 vCPUs (Intel Xeon).", "Our DFT code, r²SCAN DFPT electron–phonon coupling with its ground state, Boltzmann resistivity and Eliashberg equations (9 atoms, 324 k-points, 12-point q-mesh, 6,144-point fine k- and q-mesh): 17 min on 60 vCPUs (Intel Xeon).", "Together these used 18 vCPU-hours."]}}